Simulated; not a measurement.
{"formula": "HgIn2NpI6", "space_group": "R3", "property": "orbital make-up of the electronic states", "method": {"name": "r²SCAN+U (U = 1 eV on Np), with Löwdin's projections of the states", "program": "dft", "known_error": "We haven't tested it with a U on an f shell, and without a U another choice of orbitals often changes a share by 10 to 60% of itself, and typically moves a centre by 0.1 eV, or by 0.3 for an early metal's d and 0.7 for a metal's p."}, "notes": ["The DFT code projects the states on free atoms' orbitals, made orthogonal by Löwdin's method, and our own script averages over energy, so counts and shares are approximate.", "A shell's centre is the mean energy of the middle 80% of its filled states, over all its element's atoms, and its marks are the means around their 10% and 90% points. Its count includes its share of the bonds, so a formally empty shell has one too.", "Energies are from the valence-band top, and states are counted down to −12 eV, or −17 for Hg 5d, In 5s, In 5p, Np 6d and I 5p. A shell may have gaps between its marks, so its centre is a mean and needn't be a level. Weight in a distant band can pull a mark far out, and the centre too.", "The U lowers the filled states of the shell that it acts on and raises the empty ones, so these figures depend on its size.", "In reality the 5f states of Np are much changed by spin–orbit coupling and by correlation, which are left out, so their figures are only a rough guide.", "The shares of the highest filled and the lowest empty state are means over any states that are degenerate with them. Those within 0.3 eV can differ, since a flatter band nearby can outweigh that state.", "The rest of the states lies in shells that aren't named, such as most elements' outer s, or in no orbital, as between the atoms. Most metals' empty p shells aren't projected on, so their neighbours' counts and shares take in part of that weight.", "The d shell of Np is wide enough to take in part of the neighbours' states, so its weight in the filled states can be too high.", "These states are calculated without spin–orbit coupling, which would split Hg 5d, I 5p and In 5p.", "The remaining notes are on the crystal's structure and ground state.", "The ground state's moments on neptunium are the spins alone, without the orbital moments that spin–orbit coupling brings. The real moments on neptunium, and their order, may be quite different, or they may vanish.", "r²SCAN+U can choose the wrong magnetic order, or give one to a crystal that really has none."], "caution": "The crystal's structure or ground state is in some doubt; see the notes after the results.", "structure": {"cell": {"a": 8.383, "c": 24.112}, "sites": [["Hg", "3a", 0, 0, 0], ["In", "3a", 0, 0, 0.1452], ["In", "3a", 0, 0, 0.67], ["Np", "3a", 0, 0, 0.4961], ["I", "9b", 0.0416, 0.3137, 0.4258], ["I", "9b", 0.0699, 0.7173, 0.2365]], "relaxed_in": "r²SCAN+U (U = 1 eV on Np)", "starting_structure": "a calculated one from the Alexandria database"}, "values": {"filled_shells": {"Hg 5d": {"electrons_per_atom": 10.0, "centre_eV": -4.94, "lower_mark_eV": -5.0, "upper_mark_eV": -4.9}, "In 5s": {"electrons_per_atom": 1.9, "centre_eV": -2.95, "lower_mark_eV": -4.8, "upper_mark_eV": -0.5}, "In 5p": {"electrons_per_atom": 1.0, "centre_eV": null, "lower_mark_eV": null, "upper_mark_eV": -1.5}, "Np 6d": {"electrons_per_atom": 2.3, "centre_eV": null, "lower_mark_eV": null, "upper_mark_eV": -1.6}, "Np 5f": {"electrons_per_atom": 3.9, "centre_eV": -2.21, "lower_mark_eV": -2.7, "upper_mark_eV": -1.2}, "I 5p": {"electrons_per_atom": 5.2, "centre_eV": -2.15, "lower_mark_eV": -3.5, "upper_mark_eV": -1.1}}, "shares_within_0.3_eV_of_the_valence_band_top_percent": {"I 5p": 47, "In 5s": 39, "Np 6d": 5, "Np 5f": 4, "In 5p": 2, "the rest": 3}, "shares_within_0.3_eV_of_the_conduction_band_bottom_percent": {"Np 5f": 79, "I 5p": 18, "In 5s": 1, "In 5p": 1, "the rest": 1}, "shares_of_the_highest_filled_state_percent": {"I 5p": 49, "In 5s": 41, "Np 6d": 6, "Np 5f": 2, "the rest": 2}, "shares_of_the_lowest_empty_state_percent": {"Np 5f": 81, "I 5p": 16, "In 5p": 1, "In 5s": 1, "the rest": 1}}, "ground_state": {"method": "r²SCAN+U", "program": "dft", "energy_above_hull_meV_per_atom": 144, "magnetic_order": "antiferromagnetic"}, "notes_on_the_results": {"notes": ["Part of In 5p lies far down, among the s bands, which pull its lower mark down to −12.3 eV, and can pull its centre too, which comes out at −3.78 eV, so neither is given as a value.", "Part of Np 6d lies far down, among the s bands, which pull its lower mark down to −12.3 eV, and can pull its centre too, which comes out at −3.82 eV, so neither is given as a value.", "The remaining notes are on the crystal's structure and ground state.", "The crystal's relaxation moved far from the starting structure.", "The spins lie 8.4 Å or more apart and hardly couple, so they would be paramagnetic at all but the lowest temperatures.", "The electrons with a U may settle in several states, and this is the lowest that a search found in this cell.", "The ground state's band edges weren't searched for again with spin–orbit coupling, so its gap with that may be too wide."]}, "run_times": {"this_property": ["r²SCAN+U single point with density of states (20 atoms, 48 k-points, 210-point k-mesh for the density of states, spin-polarised): 20 min on 16 vCPUs (Intel Xeon)."]}}